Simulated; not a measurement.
{"series": "P on Mo's site in different crystals", "what_changes": "the host, in order of its band gap", "about": "These values are gathered from the members' own records, and the series may have further members that aren't given here. A pair of members is compared in the methods that have both. The methods disagree on it if two put it in opposite orders, each by more than any stated margin, and it's otherwise too close to tell if one is within that margin. Signs are counted likewise. A percentage is null where the mean size is within the margin. Agreement between methods doesn't show that they're right.", "quantities": [{"quantity": "the donor level, at which it stops being positive, in eV below the conduction-band bottom", "methods_and_checks": ["Each member is one guest atom in a supercell at one k-point, corrected for the cell's size, and usually by a larger cell in r²SCAN, which in narrow gaps has four. With VASP its structures were searched for in PBEsol and relaxed in r²SCAN, with rVV10 where that is named. The hybrids HSE06 and DD-RSH-CAM, in our DFT code, start mainly from those and from each other's, and r²SCAN's levels are set against HSE06's band edges, so the three aren't independent. Spin–orbit coupling is left out. Where an element has several sites, members may be on different ones. A value that isn't settled is left out, and the members' own records have further doubts. On 104 measured levels r²SCAN was 14% of the gap off on average, which passed our mark. It missed on 3d metals on a site and in Ge. On 105 measured levels HSE06 was 13% of the gap off on average, which passed our mark. It missed on 3d metals on a site, on interstitials and in Ge. On 98 measured levels DD-RSH-CAM was 16% of the gap off on average, which passed our mark. It missed on 3d metals on a site, on interstitials, in Ge, on single acceptors, on interstitial hydrogen and on 3d metals. The tests of the method as it's run here weren't blind: the calculation, and our rules for which values count, were refined after results on those cases had been seen, though nothing was fitted to them. In earlier blind tests against measurement, all three passed our mark on hydrogen and missed it on single donors, and r²SCAN passed it on 3d metals and missed it on single acceptors. A level in the gap is never negative, so the tally of signs says nothing here."], "members": [{"member": "MoTe2 (P6_3/mmc)", "r²SCAN+rVV10": 0.89, "HSE06": 1.0, "DD-RSH-CAM": 0.94}, {"member": "MoSe2 (P6_3/mmc)", "note": "None is counted, though there may be one, in r²SCAN+rVV10.", "HSE06": 1.33, "DD-RSH-CAM": 1.29}, {"member": "MoS2 (P6_3/mmc)", "note": "None was found in each method."}, {"member": "MoS2 (R3m)", "note": "None was found in each method."}], "agreement": {"margin": 0.05, "all methods": {"on_each_member's_sign": {"agree": 2, "disagree": 0}, "on_each_pair's_order": {"agree": 1, "disagree": 0}}, "DD-RSH-CAM against HSE06": {"on_each_member's_sign": {"agree": 2, "disagree": 0}, "on_each_pair's_order": {"agree": 1, "disagree": 0}, "mean_difference": -0.05, "mean_absolute_difference_as_percent_of_the_mean_size": 4.3, "mean_absolute_difference_in_changes_between_members_as_percent_of_their_mean_size": 6.1}}}, {"quantity": "the acceptor level, at which it turns negative, in eV above the valence-band top", "methods_and_checks": ["Each member is one guest atom in a supercell at one k-point, corrected for the cell's size, and usually by a larger cell in r²SCAN, which in narrow gaps has four. With VASP its structures were searched for in PBEsol and relaxed in r²SCAN, with rVV10 where that is named. The hybrids HSE06 and DD-RSH-CAM, in our DFT code, start mainly from those and from each other's, and r²SCAN's levels are set against HSE06's band edges, so the three aren't independent. Spin–orbit coupling is left out. Where an element has several sites, members may be on different ones. A value that isn't settled is left out, and the members' own records have further doubts. On 104 measured levels r²SCAN was 14% of the gap off on average, which passed our mark. It missed on 3d metals on a site and in Ge. On 105 measured levels HSE06 was 13% of the gap off on average, which passed our mark. It missed on 3d metals on a site, on interstitials and in Ge. On 98 measured levels DD-RSH-CAM was 16% of the gap off on average, which passed our mark. It missed on 3d metals on a site, on interstitials, in Ge, on single acceptors, on interstitial hydrogen and on 3d metals. The tests of the method as it's run here weren't blind: the calculation, and our rules for which values count, were refined after results on those cases had been seen, though nothing was fitted to them. In earlier blind tests against measurement, all three passed our mark on hydrogen and missed it on single donors, and r²SCAN passed it on 3d metals and missed it on single acceptors. A level in the gap is never negative, so the tally of signs says nothing here."], "members": [{"member": "MoTe2 (P6_3/mmc)", "r²SCAN+rVV10": 0.65, "HSE06": 0.59, "DD-RSH-CAM": 0.59}, {"member": "MoSe2 (P6_3/mmc)", "r²SCAN+rVV10": 0.48, "HSE06": 0.39, "DD-RSH-CAM": 0.41}, {"member": "MoS2 (P6_3/mmc)", "r²SCAN+rVV10": 0.36, "HSE06": 0.19, "DD-RSH-CAM": 0.21}, {"member": "MoS2 (R3m)", "r²SCAN+rVV10": 0.31, "HSE06": 0.15, "DD-RSH-CAM": 0.17}], "agreement": {"margin": 0.05, "all methods": {"on_each_member's_sign": {"agree": 4, "disagree": 0}, "on_each_pair's_order": {"agree": 5, "disagree": 0, "too_close_to_tell": 1}}, "HSE06 against r²SCAN+rVV10": {"on_each_member's_sign": {"agree": 4, "disagree": 0}, "on_each_pair's_order": {"agree": 5, "disagree": 0, "too_close_to_tell": 1}, "mean_difference": -0.12, "mean_absolute_difference_as_percent_of_the_mean_size": 26.7, "mean_absolute_difference_in_changes_between_members_as_percent_of_their_mean_size": 35.1}, "DD-RSH-CAM against r²SCAN+rVV10": {"on_each_member's_sign": {"agree": 4, "disagree": 0}, "on_each_pair's_order": {"agree": 5, "disagree": 0, "too_close_to_tell": 1}, "mean_difference": -0.105, "mean_absolute_difference_as_percent_of_the_mean_size": 23.3, "mean_absolute_difference_in_changes_between_members_as_percent_of_their_mean_size": 29.8}}}, {"quantity": "formation energy from the elements at 0 K, with the Fermi level in mid-gap, in eV", "methods_and_checks": ["The guest comes from its element at 0 K, and any atom that it replaces returns to its own, so no compound limits their chemical potentials. The Fermi level is in the middle of HSE06's gap, and each method has its own lowest charge there. The elements have r²SCAN's structures and magnetic orders in each method, but for weak moments and moves worth under 0.05 eV, and any change that r²SCAN found in a larger supercell is added in each. Unless it's noted otherwise, the r²SCAN and rev-vdW-DF2 values are VASP's, shifted by our DFT code's difference from it on single points in r²SCAN. The HSE06 value comes from the same code and supercells as its levels, with no dispersion forces. The rev-vdW-DF2 value comes from single points in VASP on r²SCAN's structures and spins, at each charge within 0.5 eV of the lowest in r²SCAN. HSE06's and rev-vdW-DF2's formation energies haven't been checked against measurements."], "members": [{"member": "MoTe2 (P6_3/mmc)", "note": "The charge in mid-gap is 0 in r²SCAN+rVV10, −1 in HSE06, −1 in rev-vdW-DF2. HSE06's value rests on elemental Mo, and a hybrid is poorly suited to a metal with partly filled d bands.", "r²SCAN+rVV10": 3.06, "HSE06": 3.15, "rev-vdW-DF2": 2.72}, {"member": "MoSe2 (P6_3/mmc)", "note": "HSE06's value rests on elemental Mo, and a hybrid is poorly suited to a metal with partly filled d bands.", "r²SCAN+rVV10": 4.37, "HSE06": 4.42, "rev-vdW-DF2": 4.03}, {"member": "MoS2 (P6_3/mmc)", "note": "HSE06's value rests on elemental Mo, and a hybrid is poorly suited to a metal with partly filled d bands.", "r²SCAN+rVV10": 4.98, "HSE06": 5.01, "rev-vdW-DF2": 4.67}, {"member": "MoS2 (R3m)", "note": "HSE06's value rests on elemental Mo, and a hybrid is poorly suited to a metal with partly filled d bands.", "r²SCAN+rVV10": 4.92, "HSE06": 4.97, "rev-vdW-DF2": 4.62}], "agreement": {"margin": 0.1, "all methods": {"on_each_member's_sign": {"agree": 4, "disagree": 0}, "on_each_pair's_order": {"agree": 5, "disagree": 0, "too_close_to_tell": 1}}, "HSE06 against r²SCAN+rVV10": {"on_each_member's_sign": {"agree": 4, "disagree": 0}, "on_each_pair's_order": {"agree": 5, "disagree": 0, "too_close_to_tell": 1}, "mean_difference": 0.055, "mean_absolute_difference_as_percent_of_the_mean_size": 1.3, "mean_absolute_difference_in_changes_between_members_as_percent_of_their_mean_size": 2.9}, "rev-vdW-DF2 against r²SCAN+rVV10": {"on_each_member's_sign": {"agree": 4, "disagree": 0}, "on_each_pair's_order": {"agree": 5, "disagree": 0, "too_close_to_tell": 1}, "mean_difference": -0.323, "mean_absolute_difference_as_percent_of_the_mean_size": 7.4, "mean_absolute_difference_in_changes_between_members_as_percent_of_their_mean_size": 2.4}}}]}